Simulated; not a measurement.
{"formula": "PdAuO2", "space_group": "C2/m", "property": "band gap", "method": {"name": "HSE06, without phonons or spin–orbit coupling, but for the values that name the coupling", "program": "dft", "known_error": "We have no test on such crystals, and in our tests on nine compounds of Pd, Pt or Ir without moments, none an oxide, fluoride or chloride, HSE06 missed the measured gap by 0.3 eV on average, either way."}, "notes": ["HSE06's band edges were sought on its k-mesh, at points where the ground state's bands lie at or near their edges, and where its own levels pointed to a narrower gap. So a place that symmetry doesn't fix is usually taken from those bands, and is only rough.", "The change that spin–orbit coupling makes to the gap is from HSE06 made self-consistent with it.", "Coordinates of k are in the reciprocal axes of the conventional cell."], "caution": "The crystal's structure or ground state is in some doubt; see the notes after the results.", "values": {"band_gap_eV": 0.55, "gap_type": "indirect", "valence_top_at": "zone-boundary point k = (0.5, 0.5, 0)", "conduction_bottom_at": "zone-boundary point k = (1, 0, −0.5)", "least_direct_gap_eV": 0.95, "least_direct_gap_at": "near k = (0.03, 0.43, 0.49)", "band_gap_with_spin_orbit_eV": 0.46, "least_direct_gap_with_spin_orbit_eV": 0.86}, "structure": {"cell": {"a": 12.44, "b": 3.043, "c": 6.188, "beta": 108.71}, "sites": [["Pd", "2a", 0, 0, 0], ["Pd", "2d", 0, 0.5, 0.5], ["Au", "4i", 0.2331, 0, 0.7858], ["O", "4i", 0.0601, 0, 0.7252], ["O", "4i", 0.4003, 0, 0.8366]], "relaxed_in": "r²SCAN", "starting_structure": "a calculated one from the Materials Project"}, "ground_state": {"method": "r²SCAN", "program": "dft", "energy_above_hull_meV_per_atom": 41, "band_gap_eV": 0.0, "band_gap_with_spin_orbit_eV": 0.0, "magnetic_order": "none"}, "notes_on_the_results": {"notes": ["The structure was relaxed as a metal's, since r²SCAN leaves it no gap.", "The remaining notes are on the crystal's structure and ground state.", "Learned potentials relaxed some other structures of this formula and put them higher, and DFT didn't calculate them, so one may still be lower.", "The ground state's bands, in r²SCAN, touch or overlap only slightly, and that functional can close a real gap.", "Spin–orbit coupling takes the ground state's density of states at the Fermi level from 0.10 to 0.13 per eV per atom."]}, "run_times": {"this_property": ["HSE06 single point with band energies, 4 runs (8 atoms, 144 k-points): from 20 s (bands at 15 k-points) to 35 s (bands at 8 k-points) on 16 vCPUs, summing to 1.8 min.", "HSE06 single point (8 atoms, 144 k-points): 60 s on 16 vCPUs (Intel Xeon Platinum 8259CL).", "HSE06+SOC single point with band energies, 2 runs (8 atoms, 144 k-points): 2.4 min (bands at 3 k-points) and 2.5 min (bands at 14 k-points) on 16 vCPUs (AMD EPYC).", "Together these used 2.0 vCPU-hours."]}}